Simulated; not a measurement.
{"formula": "Sc2Zr4Sn3C3", "space_group": "C2/c", "property": "orbital make-up of the electronic states", "method": {"name": "r²SCAN, with Löwdin's projections of the states", "program": "our DFT code", "known_error": "In our tests on 61 crystals, our DFT code and VASP agreed within 0.05 eV on a centre and 1 point on a share nine times in ten, but another choice of orbitals often changes a share by 10 to 60% of itself, and typically moves a centre by 0.1 eV, or by 0.3 for an early metal's d and 0.7 for a metal's p."}, "notes": ["Our DFT code projects the states on free atoms' orbitals, made orthogonal by Löwdin's method, and our own script averages over energy, so counts and shares are approximate.", "A shell's centre is the mean energy of the middle 80% of its filled states, over all its element's atoms, and its marks are the means around their 10% and 90% points. Its count includes its share of the bonds, so a formally empty shell has one too.", "Energies are from the Fermi level, and states are counted down to −17 eV. A shell may have gaps between its marks, so its centre is a mean and needn't be a level. Weight in a distant band can pull a mark far out, and the centre too.", "Densities of states are of both spins, and are converged to about 5%, except beside narrow peaks and in dips. Those at the Fermi level are averaged over about 0.1 eV, so beside a steep edge they take in its tail.", "The rest of the states lies in shells that aren't named, such as most elements' outer s, or in no orbital, as between the atoms. Most metals' empty p shells aren't projected on, so their neighbours' counts and shares take in part of that weight.", "The d shell of Sc is wide enough to take in part of the neighbours' states, so its weight in the filled states and at the Fermi level can be too high.", "These states are calculated without spin–orbit coupling, which would split Sn 5p."], "structure": {"cell": {"a": 10.128, "b": 5.848, "c": 15.065, "beta": 102.99}, "sites": [["Sc", "8f", 0.0535, 0.0818, 0.9159], ["Zr", "8f", 0.1111, 0.4135, 0.0833], ["Zr", "8f", 0.2238, 0.4182, 0.4167], ["Sn", "4e", 0, 0.5831, 0.25], ["Sn", "8f", 0.1668, 0.0833, 0.2506], ["C", "4c", 0.25, 0.25, 0], ["C", "8f", 0.0849, 0.2546, 0.5]], "relaxed_in": "r²SCAN", "starting_structure": "a calculated one from the Open Quantum Materials Database"}, "values": {"filled_shells": {"Sc 3d": {"electrons_per_atom": 1.8, "centre_eV": -2.24, "lower_mark_eV": null, "upper_mark_eV": -0.4}, "Zr 4d": {"electrons_per_atom": 2.9, "centre_eV": null, "lower_mark_eV": null, "upper_mark_eV": -0.6}, "Sn 5s": {"electrons_per_atom": 1.5, "centre_eV": -7.42, "lower_mark_eV": -9.6, "upper_mark_eV": -3.5}, "Sn 5p": {"electrons_per_atom": 2.8, "centre_eV": -2.75, "lower_mark_eV": null, "upper_mark_eV": -1.2}, "C 2p": {"electrons_per_atom": 3.3, "centre_eV": -3.0, "lower_mark_eV": -4.3, "upper_mark_eV": -2.1}}, "states_at_the_fermi_level_per_eV_per_atom": 0.33, "mean_states_per_eV_per_atom_in_ranges_from_the_fermi_level": {"−1.5 to 0 eV": 0.33, "−0.3 to 0 eV": 0.33, "0 to 0.3 eV": 0.31, "0 to 1.5 eV": 0.42}, "shares_at_the_fermi_level_percent": {"Zr 4d": 55, "Sc 3d": 20, "Sn 5p": 15, "C 2p": 4, "Sn 5s": 2, "the rest": 4}, "states_at_the_fermi_level_per_eV_per_atom_of_its_element": {"Sc 3d": 0.4, "Zr 4d": 0.54, "Sn 5s": 0.021, "Sn 5p": 0.2, "C 2p": 0.049}}, "ground_state": {"method": "r²SCAN", "program": "our DFT code", "energy_above_hull_meV_per_atom": 13, "magnetic_order": "none"}, "notes_on_the_results": {"notes": ["Part of Zr 4d lies far down, among the s bands, which pull its lower mark down to −7.5 eV, and can pull its centre too, which comes out at −2.66 eV, so neither is given as a value.", "Part of Sc 3d lies far down, among the s bands, which pull its lower mark down to −7.0 eV, so that isn't given as a value.", "Part of Sn 5p lies far down, among the s bands, which pull its lower mark down to −6.6 eV, so that isn't given as a value.", "Within 1.5 eV of the Fermi level the density of states, per eV and atom and averaged over about 0.1 eV, is highest (0.64) at the upper end of that range. Within 1.5 eV of the Fermi level it is lowest (0.21) at −1.30 eV."]}, "run_times": {"this_property": ["Our DFT code, r²SCAN single point with density of states (24 atoms, 7×7×7 k-mesh, 13×13×13 k-mesh for the density of states): 6.6 min on 16 vCPUs (Intel Xeon)."]}}